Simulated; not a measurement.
{"formula": "CrV3O9", "space_group": "C2/c", "property": "relaxed structure and formation energy", "method": {"name": "r²SCAN+U (U = 1 eV on Cr and 1 eV on V)", "program": "dft", "known_error": "On oxides and halides with a U in our tests, it missed measured formation enthalpies by 0.03 eV per atom and volumes by 1% on average. Its competing phases and elements may have used any of our builds. Put on one zero, their energies agreed within 0.13 meV per atom in nine of ten, but about one magnetic run in fifty ended in another state."}, "notes": ["A learned potential took the relaxation's first steps, and DFT finished it. No distortion of lower symmetry was looked for, except any that an order of spins or orbitals brings, so the crystal may be unstable against one.", "The hull is built from a list of measured and predicted phases of these elements, in the same method. Most of those were relaxed by a learned potential and then loosely by DFT, which in a few left the potential's cell as it was.", "The energies of the metals with a U, and of O₂, F₂ and Cl₂, each have a shift that is fitted to measured formation enthalpies.", "A label such as V1 counts that element's sites, in the structure's order.", "The formation energy is relative to Cr's fitted energy, V's fitted energy and O₂'s fitted energy.", "Our list of phases has no other structure of this formula, so none was compared.", "In our tests on oxides, the gap in r²SCAN with a U missed measured ones by 0.5 eV on average, and was about as often too wide as too narrow.", "r²SCAN+U can choose the wrong magnetic order, or give one to a crystal that really has none."], "structure": {"cell": {"a": 13.934, "b": 6.939, "c": 9.947, "beta": 125.88}, "sites": [["Cr", "4c", 0.25, 0.25, 0], ["V", "4e", 0, 0.4809, 0.25], ["V", "8f", 0.1233, 0.1024, 0.1819], ["O", "4a", 0, 0, 0], ["O", "8f", 0.0745, 0.3309, 0.1967], ["O", "8f", 0.1003, 0.3832, 0.9093], ["O", "8f", 0.1645, 0.0346, 0.8443], ["O", "8f", 0.2339, 0.1266, 0.1638]], "relaxed_in": "r²SCAN+U (U = 1 eV on Cr and 1 eV on V)", "before_relaxation": {"source": "a calculated one from the Alexandria database", "space_group": "C2/c", "cell": {"a": 14.309, "b": 7.079, "c": 10.219, "beta": 126.04}, "sites": [["Cr", "4c", 0.25, 0.25, 0], ["V", "4e", 0, 0.4778, 0.25], ["V", "8f", 0.1224, 0.1015, 0.1805], ["O", "4a", 0, 0, 0], ["O", "8f", 0.072, 0.3281, 0.1943], ["O", "8f", 0.1018, 0.3869, 0.9072], ["O", "8f", 0.1647, 0.0364, 0.842], ["O", "8f", 0.2307, 0.1277, 0.1597]]}}, "values": {"formation_energy_eV_per_atom": -2.326, "energy_above_hull_meV_per_atom": 16, "band_gap_eV": 1.93, "gap_is_direct": false, "least_direct_gap_eV": 2.07, "density_g_per_cm3": 2.97, "volume_Å3_per_atom": 14.98, "magnetic_order": "antiferromagnetic", "kind_of_order_is_decided_in_this_method": true, "net_moment_μB_per_formula_unit": 0.0, "dimensions_of_bonding": 3, "is_polar": false, "nearest_neighbours_Å": {"V–O": 1.66, "Cr–O": 1.95}, "neighbours": {"Cr": "6 O (2 at 1.95 and 4 at 1.97 Å) [CrO₆ octahedron]", "V1 and V2": "4 O at 1.66 to 1.77 Å [VO₄ tetrahedron, angles 105 to 111°]", "O1": "2 V at 1.76 Å (180° apart)", "O2": "2 V at 1.76 and 1.77 Å (152° apart)", "O3, O4 and O5": "1 V at 1.66 Å and 1 Cr at 1.95 to 1.97 Å (V–O–Cr 134 to 155°)"}, "shortest_distances_of_other_pairs_Å": {"Cr–V": 3.34, "V–V": 3.42}, "lowest_mixture_of_other_formulas": [{"formula": "Cr2V4O13", "space_group": "P2_1/c", "share_of_atoms": 0.731, "formation_energy_eV_per_atom": -2.358, "structure_is_from": "the Materials Project"}, {"formula": "V2O5", "space_group": "P4/n", "share_of_atoms": 0.269, "formation_energy_eV_per_atom": -2.296, "structure_is_from": "our own calculations"}], "energy_above_that_mixture_meV_per_atom": 16}, "notes_on_the_results": {"notes": ["Through its 6 O, Cr shares corners with 6 V. Through its 4 O, each V shares corners with 2 Cr and 2 V (V–O–V 152 to 180°).", "The V₂O₅ in the mixture lies 11 meV per atom below a measured form, which is in space group Pmmn (COD 2020756).", "Occupations of the d shells' natural orbitals, out of 1 for each spin, with U = 1 eV on Cr and 1 eV on V: Cr, majority 0.96, 0.95 × 2, 0.29 × 2 and minority 0.24, 0.23, 0.10, 0.09 × 2; V1, 0.37, 0.35, 0.31, 0.30, 0.27 in both spins; V2, majority 0.37, 0.34, 0.32, 0.31, 0.28 and minority 0.37, 0.34, 0.33, 0.30, 0.27.", "The band gap is indirect, from the zone-boundary point k = (1, 0, 0) to Γ. The least direct gap lies at a point near k = (0.22, 0.15, 0.22). Here k is in the reciprocal axes of the conventional cell."]}, "run_times": {"relaxation_and_ground_state": ["The learned potential PET-OMat, first guess at the structure, which DFT may not use (26 atoms): 8 s on 4 vCPUs (Intel Xeon).", "r²SCAN+U single point, 15 runs (spin-polarised): from 9 s (26 atoms, 36 k-points, light settings) to 41 s (26 atoms, 108 k-points) on 16 vCPUs, summing to 4.9 min.", "r²SCAN+U single point (26 atoms, 30 k-points, light settings): 16 s on 4 vCPUs (AMD EPYC).", "r²SCAN+U relaxation (26 atoms, 30 k-points, spin-polarised, 6 steps): 26 s on 16 vCPUs (AMD EPYC).", "r²SCAN+U single point with band energies, 3 runs (26 atoms, 108 k-points, spin-polarised): from 54 s (bands at 90 k-points) to 67 s (bands at 121 k-points) on 16 vCPUs (AMD EPYC), summing to 2.9 min.", "Together these used 2.2 vCPU-hours."]}}